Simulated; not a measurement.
{"material": "amorphous SiO₂/largely crystalline HfO₂ with an oxide layer of 75% Ga and 25% Te", "family": "dipole layers between amorphous silica and largely crystalline hafnia", "design": {"dopant": "Te", "codopant": "Ga", "share": 75}, "added_cations_1e14_per_cm2": {"Ga": 5.44, "Te": 1.81}, "method": "Learned potentials made this structure. NEP89 quenched the two films, and PET-MAD relaxed them, and then, with every mass set to 25 u, melted the middle of the stack at 5000 K, held it at 3200 K for 4.5 ps, cooled it to 1400 K in 9 ps and then to 100 K, and relaxed it. r²SCAN at 500 eV (PAW, Γ point, dipole correction) then relaxed it for up to 12 steps, towards 0.12 eV/Å. Atoms tagged 0 stayed where the potentials put them, and those tagged 2 moved as one body. The undoped stacks' and crystalline oxides' values were calculated beforehand in the DFT code, with the same PAW files. A threshold shift is the vacuum step of a blank, which is the same stack with a layer of HfO₂, less this stack's.", "check_against_measurements": "This method missed its check: for six elements, differences between mean shifts were 0.32 V off, where 0.25 was allowed and predicting no change gives 0.44. That supports a large change's direction, and not its size. The other quantities are unchecked. No measured shift was compared for Ga. No measured shift was compared for Te.", "limits": "There is no silicon channel, gate metal or fixed charge, and the layer was put at the interface by hand. The potentials have no explicit long-range electrostatics. PET-MAD's energies favour large dipoles more than r²SCAN's do, so it probably exaggerates differences between layers. The slab's free faces can set its gap. The melt's height is fixed by an assumed volume for each oxide, which the added thickness mostly repeats.", "note": "This is one small glass. Its step scatters from glass to glass by 0.6 to 1.2 V, depending on the layer, so only the mean of many is a prediction. A state's shares are as the DFT code divides it among the atoms, and another division would give other shares.", "zero_of_the_shifts": "The blank only adds HfO₂ to HfO₂, which should shift nothing, yet its vacuum step lies 0.26 ± 0.05 V from that of the stack with no layer, for an unknown cause. So the zero of these shifts is unsure by about that much, and those from the blank were mostly more negative than the measured ones. This layer's mean shift is negative from the blank and positive from the stack with no layer, so the calculation doesn't show which way it moves a threshold.", "threshold_shift_of_all_cells_V": {"mean": -0.071, "standard_error": 0.067, "cells": 128, "mean_from_the_stack_with_no_layer": 0.193}, "r2SCAN": {"vacuum_step_hafnia_less_silica_eV": -1.371, "slab_gap_eV": 3.745, "highest_filled_state_shares": {"O": 0.8, "Si": 0.01, "Hf": 0.02, "Ga": 0.01, "Te": 0.16}, "lowest_empty_state_shares": {"O": 0.42, "Si": 0.01, "Hf": 0.12, "Ga": 0.01, "Te": 0.44}, "threshold_shift_V": -0.199, "largest_force_left_eV_per_angstrom": 0.055, "dopants": {"Ga": {"effective_coordination_number": 3.83, "oxygen_bond_angstrom": 1.85, "share_of_its_oxygens_on_Si": 0.38, "share_of_its_oxygens_on_Hf": 0.52}, "Te": {"effective_coordination_number": 3.08, "oxygen_bond_angstrom": 1.904, "share_of_its_oxygens_on_Si": 0.17, "share_of_its_oxygens_on_Hf": 0.67}}, "Si_O_Si_bridges": 42, "oxygens_on_one_Si": 12, "O_O_bonds": 0}, "structure_from_the_learned_potentials": {"cell_angstrom": [10.5, 10.5, 29.0], "elements": "O Si Si O O Si Si O O Si O O O O O O Si Si O O O O O Si O O O O O Si O O Si Si Si O O O O O Si O Si O O Si O Si O O O O O O Si Si Si O Si O Si O O O O O Si Si Si O O O O O O O Hf O O Hf Hf O Hf O Hf O O Hf O O O Hf O O Hf O Hf O O Hf O O O O Hf O O O Hf Hf O O O Hf O Hf O Hf O O O Hf O Hf O Hf O O O Hf O O Hf O O Hf O Hf O O O Hf O O O Ga Te Ga O O Ga O Ga O O O Te Ga O O O O Ga O O", "tags": "011101101001001000001100111100000101100011010011010001100011010011011000122121121211212112122221111211222212211222212111211221121211122122112122111111111111111111111", "positions_angstrom": [[3.617, 1.126, 7.435], [9.658, 1.837, 13.854], [8.044, 0.226, 11.901], [8.376, 0.849, 10.431], [2.63, 7.328, 5.608], [7.371, 7.509, 11.844], [1.561, 1.357, 10.801], [6.095, 4.151, 5.846], [7.508, 6.798, 13.301], [1.507, 3.139, 6.231], [9.418, 0.23, 6.062], [1.782, 7.982, 10.099], [2.141, 4.634, 5.992], [0.182, 6.115, 6.054], [6.031, 2.903, 10.284], [10.441, 2.784, 5.899], [6.279, 2.517, 6.036], [1.749, 6.162, 6.384], [7.219, 9.412, 6.914], [8.988, 1.961, 7.985], [4.13, 10.165, 13.23], [3.09, 6.621, 15.537], [2.459, 2.173, 5.335], [8.832, 9.543, 7.015], [6.369, 7.993, 17.869], [4.086, 8.769, 10.852], [0.4, 5.978, 10.975], [1.238, 7.526, 17.829], [9.32, 8.074, 6.619], [2.61, 7.685, 8.704], [4.846, 8.746, 6.375], [6.202, 2.205, 7.635], [6.778, 5.261, 6.836], [7.459, 7.292, 14.873], [9.443, 6.507, 6.99], [0.358, 1.04, 9.775], [6.847, 1.218, 12.362], [1.699, 2.822, 7.826], [9.465, 6.393, 8.622], [7.808, 2.2, 5.584], [1.218, 7.31, 11.478], [5.926, 7.068, 11.193], [3.26, 8.761, 6.152], [9.199, 4.287, 10.23], [5.09, 1.649, 5.319], [9.194, 1.832, 6.36], [2.82, 1.826, 9.936], [3.806, 10.159, 11.652], [9.324, 9.931, 8.514], [8.464, 6.851, 10.89], [3.969, 6.852, 9.018], [2.619, 8.9, 7.63], [6.53, 4.688, 8.336], [2.213, 0.073, 11.544], [5.617, 1.924, 11.524], [3.077, 2.262, 8.462], [6.088, 8.315, 7.281], [6.265, 6.781, 6.791], [9.479, 5.873, 10.132], [9.289, 0.489, 12.932], [3.602, 1.123, 5.804], [0.149, 9.79, 15.227], [8.343, 5.433, 6.491], [1.749, 6.509, 7.992], [7.604, 9.143, 11.884], [0.281, 8.307, 12.314], [5.746, 3.326, 8.713], [9.38, 0.888, 9.171], [5.004, 7.721, 10.031], [5.972, 8.356, 8.914], [3.092, 10.142, 5.302], [4.138, 3.494, 8.562], [2.73, 0.77, 18.53], [0.223, 7.92, 21.675], [0.272, 9.671, 23.63], [8.203, 10.359, 17.188], [1.638, 9.67, 22.155], [0.104, 4.867, 18.371], [4.037, 3.403, 19.361], [6.887, 2.663, 22.173], [2.581, 9.099, 18.425], [5.475, 0.918, 21.685], [4.755, 7.167, 16.796], [3.378, 1.684, 15.578], [9.478, 4.414, 23.265], [3.856, 7.457, 18.671], [8.33, 9.667, 23.695], [7.765, 6.487, 18.122], [7.493, 2.334, 17.382], [7.998, 4.413, 21.887], [2.055, 4.474, 14.404], [6.886, 6.164, 22.173], [3.073, 9.668, 23.689], [8.332, 6.167, 23.695], [1.637, 2.669, 22.152], [9.306, 1.764, 19.192], [5.465, 8.264, 19.667], [5.409, 0.891, 18.183], [1.118, 2.613, 11.691], [6.89, 9.665, 22.169], [1.257, 9.489, 20.029], [6.864, 9.774, 20.007], [5.516, 2.663, 23.646], [5.471, 4.413, 21.687], [1.636, 6.17, 22.155], [2.753, 7.92, 21.871], [8.061, 6.404, 16.124], [8.001, 7.915, 21.882], [9.477, 7.916, 23.265], [5.86, 4.386, 19.32], [6.46, 6.28, 19.976], [5.472, 7.909, 21.686], [8.331, 2.663, 23.698], [9.479, 0.916, 23.264], [5.517, 6.162, 23.646], [9.382, 3.367, 17.555], [0.221, 4.418, 21.674], [4.294, 1.315, 19.761], [6.502, 2.485, 20.004], [5.881, 7.479, 15.191], [0.274, 2.669, 23.631], [1.94, 4.406, 19.138], [9.191, 7.424, 19.064], [4.22, 4.417, 23.267], [5.516, 9.666, 23.636], [1.606, 2.841, 15.79], [4.057, 9.694, 19.888], [2.755, 0.917, 21.869], [1.657, 6.186, 20.074], [4.22, 7.916, 23.267], [0.485, 10.099, 17.785], [4.832, 0.659, 10.881], [0.682, 0.997, 19.275], [2.751, 4.422, 21.871], [0.273, 6.167, 23.631], [7.47, 0.988, 18.955], [0.226, 0.923, 21.673], [4.221, 0.916, 23.266], [8.792, 1.869, 15.209], [1.57, 2.653, 20.059], [8.004, 0.916, 21.878], [0.975, 5.894, 16.47], [3.074, 2.668, 23.682], [3.074, 6.17, 23.686], [5.485, 5.453, 17.615], [7.394, 1.125, 15.975], [9.711, 9.127, 16.732], [10.102, 3.532, 11.556], [5.754, 0.71, 15.361], [3.815, 9.261, 16.798], [4.486, 1.259, 14.042], [7.879, 4.532, 18.556], [10.237, 8.42, 14.022], [0.656, 2.248, 17.501], [8.431, 8.617, 14.779], [10.394, 4.176, 15.97], [3.321, 5.717, 13.858], [4.379, 0.5, 16.671], [0.292, 6.983, 15.027], [4.746, 2.556, 12.765], [2.387, 4.478, 17.175], [0.694, 1.888, 14.364], [0.38, 7.538, 19.686], [2.418, 6.72, 12.496], [9.202, 3.15, 13.019]]}, "structure_after_r2SCAN": {"cell_angstrom": [10.5, 10.5, 29.0], "elements": "O Si Si O O Si Si O O Si O O O O O O Si Si O O O O O Si O O O O O Si O O Si Si Si O O O O O Si O Si O O Si O Si O O O O O O Si Si Si O Si O Si O O O O O Si Si Si O O O O O O O Hf O O Hf Hf O Hf O Hf O O Hf O O O Hf O O Hf O Hf O O Hf O O O O Hf O O O Hf Hf O O O Hf O Hf O Hf O O O Hf O Hf O Hf O O O Hf O O Hf O O Hf O Hf O O O Hf O O O Ga Te Ga O O Ga O Ga O O O Te Ga O O O O Ga O O", "tags": "011101101001001000001100111100000101100011010011010001100011010011011000122121121211212112122221111211222212211222212111211221121211122122112122111111111111111111111", "positions_angstrom": [[3.617, 1.126, 7.435], [9.581, 1.818, 13.787], [7.957, 0.209, 11.858], [8.287, 0.826, 10.392], [2.63, 7.328, 5.608], [7.307, 7.497, 11.786], [1.529, 1.396, 10.802], [6.095, 4.151, 5.846], [7.494, 6.771, 13.225], [1.507, 3.139, 6.231], [9.418, 0.23, 6.062], [1.741, 8.006, 10.055], [2.141, 4.634, 5.992], [0.182, 6.115, 6.054], [6.044, 2.911, 10.27], [10.441, 2.784, 5.899], [6.279, 2.517, 6.036], [1.749, 6.162, 6.384], [7.219, 9.412, 6.914], [8.988, 1.961, 7.985], [4.077, 10.196, 13.173], [2.94, 6.705, 15.356], [2.459, 2.173, 5.335], [8.832, 9.543, 7.015], [6.199, 8.071, 17.692], [4.048, 8.795, 10.8], [0.333, 6.005, 10.97], [1.039, 7.643, 17.64], [9.32, 8.074, 6.619], [2.61, 7.685, 8.704], [4.846, 8.746, 6.375], [6.202, 2.205, 7.635], [6.778, 5.261, 6.836], [7.356, 7.332, 14.759], [9.443, 6.507, 6.99], [0.283, 1.09, 9.832], [6.779, 1.21, 12.347], [1.699, 2.822, 7.826], [9.465, 6.393, 8.622], [7.808, 2.2, 5.584], [1.12, 7.372, 11.417], [5.847, 7.049, 11.189], [3.26, 8.761, 6.152], [9.16, 4.283, 10.212], [5.09, 1.649, 5.319], [9.194, 1.832, 6.36], [2.787, 1.833, 9.926], [3.761, 10.18, 11.597], [9.324, 9.931, 8.514], [8.377, 6.851, 10.807], [3.969, 6.852, 9.018], [2.619, 8.9, 7.63], [6.53, 4.688, 8.336], [2.168, 0.091, 11.515], [5.582, 1.935, 11.483], [3.077, 2.262, 8.462], [6.088, 8.315, 7.281], [6.265, 6.781, 6.791], [9.426, 5.865, 10.118], [9.2, 0.452, 12.897], [3.602, 1.123, 5.804], [0.002, 9.846, 15.096], [8.343, 5.433, 6.491], [1.749, 6.509, 7.992], [7.51, 9.132, 11.826], [0.144, 8.396, 12.166], [5.746, 3.326, 8.713], [9.338, 0.886, 9.175], [4.98, 7.736, 10.014], [5.972, 8.356, 8.914], [3.092, 10.142, 5.302], [4.138, 3.494, 8.562], [2.535, 0.873, 18.339], [0.011, 8.026, 21.482], [0.06, 9.777, 23.437], [8.011, 10.436, 17.041], [1.426, 9.776, 21.962], [-0.118, 4.992, 18.145], [3.84, 3.497, 19.164], [6.674, 2.769, 21.98], [2.405, 9.201, 18.223], [5.263, 1.024, 21.492], [4.6, 7.247, 16.612], [3.257, 1.796, 15.437], [9.266, 4.52, 23.072], [3.673, 7.564, 18.467], [8.118, 9.773, 23.502], [7.608, 6.574, 18.0], [7.282, 2.44, 17.199], [7.786, 4.519, 21.694], [1.955, 4.527, 14.233], [6.674, 6.27, 21.98], [2.861, 9.774, 23.496], [8.12, 6.273, 23.502], [1.425, 2.775, 21.959], [9.117, 1.868, 18.976], [5.27, 8.367, 19.477], [5.223, 0.998, 18.035], [1.139, 2.687, 11.672], [6.678, 9.771, 21.976], [1.067, 9.582, 19.834], [6.663, 9.877, 19.823], [5.304, 2.769, 23.452], [5.259, 4.518, 21.494], [1.424, 6.276, 21.962], [2.54, 8.026, 21.678], [7.962, 6.476, 16.019], [7.789, 8.021, 21.688], [9.264, 8.022, 23.072], [5.672, 4.476, 19.12], [6.264, 6.377, 19.788], [5.26, 8.015, 21.493], [8.119, 2.769, 23.505], [9.267, 1.022, 23.071], [5.305, 6.267, 23.453], [9.193, 3.447, 17.33], [0.009, 4.524, 21.48], [4.067, 1.421, 19.589], [6.318, 2.59, 19.825], [5.763, 7.481, 15.015], [0.062, 2.775, 23.438], [1.71, 4.494, 18.945], [9.002, 7.545, 18.928], [4.008, 4.523, 23.074], [5.304, 9.771, 23.443], [1.493, 2.95, 15.644], [3.859, 9.796, 19.699], [2.543, 1.023, 21.676], [1.451, 6.279, 19.875], [4.008, 8.022, 23.074], [0.273, 10.227, 17.601], [4.798, 0.675, 10.827], [0.485, 1.101, 19.09], [2.539, 4.528, 21.678], [0.06, 6.273, 23.438], [7.277, 1.094, 18.789], [0.014, 1.029, 21.48], [4.009, 1.022, 23.072], [8.738, 1.904, 15.163], [1.383, 2.749, 19.881], [7.791, 1.022, 21.685], [0.767, 5.994, 16.29], [2.862, 2.774, 23.489], [2.862, 6.276, 23.493], [5.296, 5.537, 17.429], [7.252, 1.207, 15.82], [9.523, 9.226, 16.576], [10.091, 3.546, 11.526], [5.62, 0.779, 15.229], [3.654, 9.364, 16.614], [4.36, 1.328, 13.93], [7.692, 4.611, 18.377], [10.083, 8.52, 13.866], [0.52, 2.399, 17.361], [8.27, 8.696, 14.651], [10.248, 4.25, 15.756], [3.219, 5.774, 13.726], [4.234, 0.594, 16.52], [0.125, 7.052, 14.822], [4.682, 2.611, 12.67], [2.208, 4.613, 16.999], [0.617, 1.898, 14.263], [0.204, 7.66, 19.492], [2.31, 6.847, 12.46], [9.111, 3.095, 12.913]]}, "run_times": ["melt and quench of 2 cells with the learned potential PET-MAD, 64 runs (165 atoms): 2,039 to 6,008 s each on 4 vCPUs (AMD EPYC, Intel Xeon).", "r²SCAN relaxation, 128 runs (165 atoms): 120 to 684 s each on 16 vCPUs (AMD EPYC, Intel Xeon).", "HSE06 single point, 4 runs (165 atoms): 611 to 783 s each on 16 vCPUs (AMD EPYC)."]}